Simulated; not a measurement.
{"formula": "Pt4Cu", "space_group": "R-3m", "property": "relaxed structure and formation energy", "method": {"name": "r²SCAN", "program": "dft", "known_error": "On alloys and other crystals with few anions or none in our tests, it missed measured formation enthalpies by 0.05 eV per atom and volumes by 1.5% on average. Its competing phases and elements may have used any of our builds. Put on one zero, their energies agreed within 0.13 meV per atom in nine of ten, but about one magnetic run in fifty ended in another state."}, "notes": ["A learned potential took the relaxation's first steps, and DFT finished it. No distortion of lower symmetry was looked for, except any that an order of spins or orbitals brings, so the crystal may be unstable against one.", "The values with spin–orbit coupling rest on a further run, with no atom moved. All the others leave it out.", "The hull is built from a list of measured and predicted phases of these elements, in the same method. Most of those were relaxed by a learned potential and then loosely by DFT, which in a few left the potential's cell as it was.", "In our tests the cohesive energies of 22 transition metals missed by 0.4 eV per atom on average, and a compound carries its elements' errors in proportion.", "The states at the Fermi level are averaged over about 0.1 eV.", "A label such as Pt1 counts that element's sites, in the structure's order.", "The formation energy is relative to fcc Pt and fcc Cu.", "Our list of phases has no other structure of this formula, so none was compared."], "structure": {"cell": {"a": 2.743, "c": 33.706}, "sites": [["Pt", "6c", 0, 0, 0.2014], ["Pt", "6c", 0, 0, 0.3953], ["Cu", "3a", 0, 0, 0]], "relaxed_in": "r²SCAN", "before_relaxation": {"source": "a calculated one from the Alexandria database", "space_group": "R-3m", "cell": {"a": 2.77, "c": 34.035}, "sites": [["Pt", "6c", 0, 0, 0.2013], ["Pt", "6c", 0, 0, 0.3957], ["Cu", "3a", 0, 0, 0]]}}, "values": {"formation_energy_eV_per_atom": -0.068, "energy_above_hull_meV_per_atom": 50, "cohesive_energy_eV_per_atom": 5.39, "band_gap_eV": 0.0, "states_at_fermi_level_per_eV_per_atom": 1.2, "unenhanced_sommerfeld_coefficient_mJ_per_K2_per_mol_of_atoms": 2.83, "density_g_per_cm3": 19.14, "volume_Å3_per_atom": 14.64, "magnetic_order": "none", "formation_energy_with_spin_orbit_eV_per_atom": -0.064, "band_gap_with_spin_orbit_eV": 0.0, "states_at_fermi_level_with_spin_orbit_per_eV_per_atom": 1.08, "dimensions_of_bonding": 3, "is_polar": false, "nearest_neighbours_Å": {"Pt–Cu": 2.62, "Pt–Pt": 2.74}, "neighbours": {"Pt1": "12 Pt (6 at 2.74, 3 at 2.82 and 3 at 2.84 Å) [cuboctahedron]", "Pt2": "3 Cu at 2.62 Å and 9 Pt (6 at 2.74 and 3 at 2.84 Å) [cuboctahedron]", "Cu": "6 Pt at 2.62 Å and 6 Cu at 2.74 Å [cuboctahedron]"}, "lowest_mixture_of_other_formulas": [{"formula": "Pt3Cu", "space_group": "Cmmm", "share_of_atoms": 0.6, "formation_energy_eV_per_atom": -0.141, "structure_is_from": "Alexandria"}, {"formula": "Pt7Cu", "space_group": "Fm-3m", "share_of_atoms": 0.4, "formation_energy_eV_per_atom": -0.082, "structure_is_from": "the Materials Project"}], "energy_above_that_mixture_meV_per_atom": 50}, "notes_on_the_results": {"notes": ["The relaxed crystal is itself among the listed phases, one built by analogy with a form of Pt₄Ag.", "No lower state came from starting with parallel or opposed spins. The first, coarse run had moments, which died in the relaxation."]}, "run_times": {"relaxation_and_ground_state": ["The learned potential PET-MAD, first guess at the structure, which DFT may not use (5 atoms): 9 s on 4 vCPUs (Intel Xeon).", "r²SCAN single point, 12 runs: from 10 s (5 atoms, 784 k-points, light settings) to 38 s (10 atoms, 289 k-points, spin-polarised, light settings) on 4 vCPUs (Intel Xeon), summing to 4.2 min.", "r²SCAN single point (10 atoms, 392 k-points, spin-polarised, light settings): 12 s on 16 vCPUs (AMD EPYC).", "r²SCAN relaxation, 3 runs (5 atoms, 5 steps): from 7 s to 19 s (both of those: 675 k-points, spin-polarised) on 16 vCPUs, summing to 33 s.", "r²SCAN single point with band energies (5 atoms, 675 k-points, bands at 315 k-points): 30 s on 4 vCPUs (Intel Xeon).", "r²SCAN single point with density of states (5 atoms, 289 k-points, 2,312-point k-mesh for the density of states): 19 s on 4 vCPUs (Intel Xeon).", "r²SCAN+SOC single point with density of states (5 atoms, 289 k-points, 2,312-point k-mesh for the density of states): 11 s on 16 vCPUs (AMD EPYC).", "Together these used 36 vCPU-minutes."]}}